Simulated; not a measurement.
{"formula": "Bi2Se3", "space_group": "R-3m", "property": "a dopant's or impurity's charge states, levels and formation energy", "of": {"defect": "Ir on Bi's site"}, "series": ["Guests on Bi's site in Bi2Se3 (R-3m)", "Ir on Bi's site in different crystals"], "results": {"r²SCAN+rVV10": {"method": {"name": "r²SCAN+rVV10 supercell at one k-point, searched from several starting structures in PBEsol, corrected for its size, and set against HSE06's band edges, with the energies of the states that are stable or nearly so from a larger supercell of 95 atoms at four k-points", "program": "VASP 6.6.1 for the supercells and the alignment of the band edges, and our DFT code for the host's permittivities, gap in HSE06 and competing phases, with our own scripts for the search, the relaxations and the size correction", "known_error": "As it's run here, against 33 measured levels of 4d and 5d metals on a site (21 in Si or Ge), this method was 0.18 eV off on average, or 14% of the gap (35% at worst), and mostly too high, where guessing mid-gap is 26% off. Any that it didn't find in the gap (5) count as at its edge. That passed our mark. For impurities of all sorts it missed our pass mark in Ge, since it lacked over a fifth of the levels and it often mistook the change from one guest to another: 29 levels were 24% of the gap off on average, and mostly too high. The tests of the method as it's run here weren't blind: the calculation, and our rules for which values count, were refined after results on those cases had been seen, though nothing was fitted to them. Formation energies were checked only for 8 interstitial 3d metals in Si, and were 0.43 eV (16%) from measured ones on average, and mostly too low.", "formation_energies": "They are VASP's, all raised by 0.01 eV, which is our DFT code's difference from it on single points at a charge of 0, each with its own elements. That is because VASP's PAW files here are lighter."}, "values": {"host_band_gap_in_HSE06_eV": 0.81, "stable_charges": [1, 0], "transition_levels": [{"charges": "+1/0", "above_valence_band_eV": 0.07, "below_conduction_band_eV": 0.74}], "formation_energy_with_fermi_level_at_valence_band_top_eV": {"+2": 1.32, "+1": 1.06, "0": 1.13}, "formation_energy_with_fermi_level_in_mid_gap_eV": 1.13, "growth_for_these_energies": {"favours_the_defect": "most", "chemical_potentials_from_elements_at_0_K_eV": {"Ir": -0.17, "Bi": -0.29}, "in_equilibrium_with": ["solid BiIrSe from the Materials Project", "solid IrSe₂ from the Materials Project"]}, "unpaired_electrons": {"+1": 1, "0": 0}}, "bader_charges": {"method": "Bader's partition of r²SCAN+rVV10's density in our DFT code, on VASP's structures and spins, in units of e. They are usually much smaller than formal charges.", "by_the_cell's_charge": {"+1": {"guest": 0.37, "atom_that_it_replaces": 1.11, "nearest_neighbours": [{"element": "Se", "count": 6, "mean_charge": -0.58, "in_the_perfect_crystal": -0.78}]}, "0": {"guest": 0.32, "atom_that_it_replaces": 1.11, "nearest_neighbours": [{"element": "Se", "count": 6, "mean_charge": -0.62, "in_the_perfect_crystal": -0.78}]}}}, "second_code": {"method": "Our DFT code repeated the stable states in r²SCAN+rVV10 as single points on VASP's structures and spins, with its own PAW files and its own energies of the elements. It then searched each for a lower electronic state, with the spin free and the atoms held. The structures, the band edges, any change in a larger supercell and any hydrogen-like estimate are taken from the first calculation, so those aren't checked.", "levels_above_valence_band": {"(+1/0)": {"VASP_eV": 0.07, "dft_eV": 0.07, "difference_as_percent_of_the_gap": 1.1}}, "formation_energy_from_the_elements_in_mid_gap": {"VASP_eV": 1.24, "dft_eV": 1.25, "difference_as_percent": 1.1}, "search_by_charge": {"+1": "It found no state more than 0.05 eV lower.", "0": "It found no state more than 0.05 eV lower."}}}, "HSE06": {"method": {"name": "HSE06 supercell at one k-point, with the atoms relaxed from where r²SCAN+rVV10 left them after a search in PBEsol, and corrected for its size, with r²SCAN+rVV10's changes of energy in a larger supercell of 95 atoms at four k-points", "program": "Our DFT code, after the semilocal runs in VASP 6.6.1, with our own scripts for the search, the relaxations and the size correction", "known_error": "As it's run here, against 33 measured levels of 4d and 5d metals on a site (21 in Si or Ge), this method was 0.12 eV off on average, or 10% of the gap (32% at worst), and mostly too high, where guessing mid-gap is 26% off. Any that it didn't find in the gap (6) count as at its edge. That passed our mark. For impurities of all sorts it missed our pass mark in Ge, since it lacked over a fifth of the levels and it often mistook the change from one guest to another: 30 levels were 24% of the gap off on average, and mostly too high. The tests of the method as it's run here weren't blind: the calculation, and our rules for which values count, were refined after results on those cases had been seen, though nothing was fitted to them."}, "values": {"host_band_gap_eV": 0.84, "stable_charges": [0], "transition_levels": []}}, "DD-RSH-CAM": {"method": {"name": "DD-RSH-CAM supercell at one k-point, with the atoms relaxed from where r²SCAN+rVV10 left them after a search in PBEsol, and corrected for its size, with r²SCAN+rVV10's changes of energy in a larger supercell of 95 atoms at four k-points", "program": "Our DFT code, after the semilocal runs in VASP 6.6.1, with our own scripts for the search, the relaxations and the size correction", "known_error": "As it's run here, against 31 measured levels of 4d and 5d metals on a site (21 in Si or Ge), this method was 0.17 eV off on average, or 13% of the gap (32% at worst), and mostly too high, where guessing mid-gap is 25% off. Any that it didn't find in the gap (6) count as at its edge. That passed our mark. It gave no value for 2 more. For impurities of all sorts it missed our pass mark in Ge, since it lacked over a fifth of the levels and it often mistook the change from one guest to another: 30 levels were 23% of the gap off on average, and mostly too high. The tests of the method as it's run here weren't blind: the calculation, and our rules for which values count, were refined after results on those cases had been seen, though nothing was fitted to them."}, "values": {"host_band_gap_eV": 0.75, "stable_charges": [0], "transition_levels": []}}}, "formation_energy_from_the_elements_in_mid_gap": {"about": "The guest comes from its element at 0 K, and any atom that it replaces returns to its own, so no compound limits their chemical potentials. The Fermi level is in the middle of HSE06's gap, and each method has its own lowest charge there. The elements have r²SCAN's structures and magnetic orders in each method, but for weak moments and moves worth under 0.05 eV, and any change that r²SCAN found in a larger supercell is added in each. Unless it's noted otherwise, the r²SCAN and rev-vdW-DF2 values are VASP's, shifted by our DFT code's difference from it on single points in r²SCAN. The HSE06 value comes from the same code and supercells as its levels, with no dispersion forces. The rev-vdW-DF2 value comes from single points in VASP on r²SCAN's structures and spins, at each charge within 0.5 eV of the lowest in r²SCAN. HSE06's and rev-vdW-DF2's formation energies haven't been checked against measurements. HSE06's value rests on elemental Ir, and a hybrid is poorly suited to a metal with partly filled d bands.", "r²SCAN+rVV10": {"program": "VASP, shifted towards our DFT code", "charge": 0, "energy_eV": 1.25}, "HSE06": {"program": "our DFT code", "charge": 0, "energy_eV": 0.61, "by_charge_with_fermi_level_at_valence_band_top_eV": {"0": 0.61}}, "rev-vdW-DF2": {"program": "VASP, shifted towards our DFT code", "charge": 0, "energy_eV": 1.27}, "agreement": {"on_the_sign": "they agree", "spread_eV": 0.66, "spread_as_percent_of_the_mean_size": 63}}, "explaining_quantities": {"about": "These are for the first supercell, and the charges that came out stable, except those whose energy is only an estimate. Each functional relaxes from the last one's structure, and stops once it's predicted to gain under 8 meV more (16 in r²SCAN, after its first step), so distances may be a few hundredths of an Å off its own minimum, or still the last one's. One k-point can split bonds that should be equal, by as much as 6% for a soft centre in a narrow gap, and so a splitting of that size doesn't show a real distortion. A guest's move off its site may be false too. Orbitals are Kohn–Sham ones at the supercell's one k-point, which misses the band edges, and count from that functional's own valence-band top with no correction for the cell's charge, so they aren't transition levels. The nearest atoms needn't all be bonded.", "host_band_edges_on_r²SCAN+rVV10's_structure_with_the_mean_potentials_aligned": {"r²SCAN+rVV10": {"valence_band_top_eV": 0.0, "conduction_band_bottom_eV": 0.59}, "HSE06": {"valence_band_top_eV": -0.17, "conduction_band_bottom_eV": 0.64}}, "host_static_permittivity_in_r²SCAN_principal_values": [14.5, 81.7, 81.7], "r²SCAN+rVV10": {"moments_and_shares": "within VASP's atomic spheres", "nearest_atoms_of_the_replaced_atom_Å": {"Se": [2.84, 2.85, 2.86, 3.07, 3.07, 3.07]}, "by_charge": {"+1": {"nearest_atoms_Å": {"Se": [2.51, 2.52, 2.54, 2.56, 2.56, 2.57]}, "guest_off_its_site_Å": 0.31, "largest_move_of_a_host_atom_Å": 0.51, "the_cell's_moment_μB": 1, "moment_on_the_guest_μB": 0.28, "highest_filled_orbital": {"eV": -0.12, "percent_on_the_guest": 23}, "lowest_empty_orbital": {"eV": -0.01, "percent_on_the_guest": 32}}, "0": {"nearest_atoms_Å": {"Se": [2.53, 2.53, 2.53, 2.57, 2.57, 2.57]}, "guest_off_its_site_Å": 0.32, "largest_move_of_a_host_atom_Å": 0.52, "the_cell's_moment_μB": 0, "highest_filled_orbital": {"eV": -0.04, "percent_on_the_guest": 34}, "lowest_empty_orbital": {"eV": 1.06, "percent_on_the_guest": 7}}}}, "HSE06": {"moments_and_shares": "Hirshfeld's and Voronoi's, in our DFT code", "nearest_atoms_of_the_replaced_atom_Å": {"Se": [2.84, 2.84, 2.85, 3.06, 3.06, 3.07]}, "by_charge": {"0": {"nearest_atoms_Å": {"Se": [2.51, 2.52, 2.52, 2.55, 2.55, 2.55]}, "guest_off_its_site_Å": 0.33, "largest_move_of_a_host_atom_Å": 0.52, "the_cell's_moment_μB": 0, "highest_filled_orbital": {"eV": -0.1, "percent_on_the_guest": 15}, "lowest_empty_orbital": {"eV": 1.35, "percent_on_the_guest": 3}}}}, "DD-RSH-CAM": {"moments_and_shares": "Hirshfeld's and Voronoi's, in our DFT code", "nearest_atoms_of_the_replaced_atom_Å": {"Se": [2.84, 2.84, 2.85, 3.07, 3.07, 3.07]}, "by_charge": {"0": {"nearest_atoms_Å": {"Se": [2.51, 2.51, 2.51, 2.56, 2.56, 2.56]}, "guest_off_its_site_Å": 0.34, "largest_move_of_a_host_atom_Å": 0.54, "the_cell's_moment_μB": 0, "highest_filled_orbital": {"eV": -0.19, "percent_on_the_guest": 10}, "lowest_empty_orbital": {"eV": 1.24, "percent_on_the_guest": 3}}}}}, "structure": {"host": {"relaxed_in": "r²SCAN+rVV10", "relaxed_by": "our DFT code", "cell": {"a": 4.145, "c": 29.28}, "sites": [["Bi", "6c", 0, 0, 0.3994], ["Se", "3a", 0, 0, 0], ["Se", "6c", 0, 0, 0.2143]], "starting_structure": "a measured one from the Crystallography Open Database"}, "defect_in_r²SCAN+rVV10": {"supercell_vectors_Å": [[-10.362, 3.589, 0.0], [-4.145, -4.786, -9.76], [-6.217, -5.982, 9.76]], "the_16_nearest_atoms_from_the_guest_by_charge_Å": {"+1": [["Se", -1.73, -0.98, 1.54], ["Se", 1.74, -0.98, 1.54], ["Se", -0.01, 2.01, 1.56], ["Se", -1.83, 1.06, -1.45], ["Se", 1.82, 1.07, -1.45], ["Se", 0.03, -2.13, -1.44], ["Bi", -2.05, 3.55, 0.31], ["Bi", 2.06, 3.55, 0.32], ["Bi", 4.1, 0.03, 0.29], ["Bi", -2.04, -3.57, 0.3], ["Bi", -4.11, 0.02, 0.3], ["Bi", 2.06, -3.56, 0.31], ["Bi", 2.06, -1.22, -3.53], ["Bi", -2.08, -1.21, -3.54], ["Bi", 0.0, 2.4, -3.57], ["Se", -0.03, 4.79, -1.62]], "0": [["Se", -1.72, -1.0, 1.55], ["Se", -0.01, 2.0, 1.55], ["Se", 1.72, -1.0, 1.55], ["Se", 1.84, 1.07, -1.44], ["Se", -1.84, 1.06, -1.45], ["Se", 0.01, -2.13, -1.44], ["Bi", -2.07, 3.52, 0.32], ["Bi", 2.05, 3.53, 0.31], ["Bi", 4.09, -0.01, 0.31], ["Bi", -4.1, 0.0, 0.33], ["Bi", -2.04, -3.55, 0.32], ["Bi", 2.06, -3.56, 0.32], ["Bi", 2.05, -1.22, -3.51], ["Bi", -2.08, -1.21, -3.53], ["Bi", 0.0, 2.39, -3.55], ["Se", -0.02, 4.78, -1.62]]}}}, "notes": {"on all the methods": ["Charges from +4 to −2 were calculated, in a supercell of 50 atoms whose images lie 11.0 Å apart. There, at one mean-value k-point, away from Γ, VASP relaxed 49 defect structures with PBEsol, and then, with r²SCAN+rVV10, the best at each charge that the defect held. A relaxation stops, often at its first step in the second functional, once it is predicted to gain under 4 meV more in the first or 8 meV in the second (16 after its first step), and that gain is counted. One that runs out of steps may have up to 50 meV left. The size correction (after Kumagai and Oba) uses a static permittivity of 15 to 82 by axis. Of the structures in PBEsol, 12 began from random distortions, at charges of +2, +1 and 0. Where PBEsol left other forms near the best there, the lowest few were relaxed in r²SCAN+rVV10 too. That stage found no clearly lower state that is counted.", "An electron that might trap itself beside it wasn't sought.", "Only the nearest neighbours are listed, so longer bonds may be left out.", "Every value leaves out spin–orbit coupling, which in r²SCAN+rVV10 narrows the host's gap by 0.55 eV (91%). It is strong in the 5d shell of Ir, so any level or spin that involves that shell is less sure.", "The host was relaxed with its symmetry kept. On a coarser k-mesh that both codes took, VASP's gap with the supercell's PAW files differs from our DFT code's in HSE06 by +0.001 eV (+0.1%), and in DD-RSH-CAM by +0.022 eV (+3.0%).", "DD-RSH-CAM's share of exact exchange comes from the electronic permittivity in r²SCAN, and wasn't made self-consistent. Fitted to the screening in the random-phase approximation on r²SCAN's bands, its inverse range is 1.19 Å⁻¹.", "Spin–orbit coupling closes the host's gap in r²SCAN, or nearly does, and may invert its bands, so that gap's change may understate how far the edges move.", "The search can still miss a lower structure. In 91 settled defects of a random sample, twelve further random starting structures at each charge that they held lowered the least energy at some Fermi level by over 0.1 eV in 11, in r²SCAN's first supercell. The median of those falls was 0.4 eV (17% of the gap), and the largest 1.9 eV. Counting unstable charges too, 27 of 424 states fell by over 0.1 eV. This record's values include no such further random structures.", "To scale any error here, 0.1 eV is 12% of this crystal's gap in HSE06. The tests and other runs of ours that the methods' notes cite mostly used earlier builds of the programs."], "on r²SCAN+rVV10": ["Aligned by the mean electrostatic potential, HSE06's valence-band top lies 0.17 eV below r²SCAN+rVV10's, and its conduction-band bottom 0.05 eV above r²SCAN+rVV10's, whose gap is 0.59 eV with the supercell's settings. Unless it is said below, a deep level stays put while those edges move, so its depth changes by that edge's shift.", "With r²SCAN+rVV10, VASP also relaxed the states that are stable or nearly so in a larger supercell, of 95 atoms whose images lie 14.3 Å apart, and corrected them likewise. That changed their energies by +0.32 eV at +2, +0.18 eV at +1 and +0.11 eV at 0. In that cell they and the perfect crystal were last relaxed with four k-points in place of one, which by itself changed their energies by up to 0.17 eV, except that a state with a trapped or a widely spread carrier kept one, and takes that change from a state without it. The results include those changes, while the structures are the first cell's. Any other charge takes the change of the nearest one that was repeated. Counting from the valence-band top, the first cell alone gave (+1/0) at 0.13 eV. A still larger cell might move the formation energy by up to as much again, either way.", "Where one more hole or electron leaves the structure and the other spins much as they were, the number of such carriers that are taken to move with their band edge grows by at most one, and beyond the stable charges it doesn't fall. ", "At a charge of 0, it has 6 Se at 2.53 to 2.57 Å, where Bi had 6 Se at 2.85 to 3.08 Å, and lies 0.3 Å off the site. At a charge of +1, with one unpaired electron and 36% of the atoms' spin on one Ir, it has 6 Se at 2.51 to 2.57 Å, where Bi had 6 Se at 2.85 to 3.08 Å, and lies 0.3 Å off the site.", "Where Ir has a partly filled d or f shell, its levels are less sure, since r²SCAN misplaces such a shell.", "At a charge of +4, +3 and +2, where it isn't stable, the last carriers may be the band's own, which only so small a cell holds near the defect. The level (+1/0) lies inside r²SCAN's own valence band, and would leave the gap if it moved with that edge to HSE06's. The level (+1/0) lies so near the valence-band top that the charge +1 may not be stable.", "The chemical potentials rest on energies at 0 K in r²SCAN+rVV10, by our DFT code, of the elements, the host and any competing phases, each relaxed within its symmetry and searched for lower magnetic states in small cells. Those phases were picked from lists of known and predicted crystals by earlier calculations and learned potentials' estimates, so one may have been missed. Unmeasured cells that seem to be only the host with a little of the guest weren't counted."], "on HSE06": ["Our DFT code then relaxed the perfect cell and six of the defect's structures in HSE06, on the same lattice but without dispersion forces. The perfect cell's atoms moved by up to 0.03 Å, which gained 0.04 eV, and the defect's structures were given the same moves beforehand. The valence-band top and the gap of 0.84 eV are HSE06's by our DFT code for the crystal's own cell, whose atoms were relaxed likewise, but on a k-mesh and with its symmetry kept. That widened the gap by 0.03 eV.", "At each structure's end our DFT code searched for a lower electronic state, with the net spin free. The atoms were held in that search, so it can miss a state that is lower only once they have moved. For the states that count it found none more than 0.03 eV lower.", "With r²SCAN+rVV10, VASP also relaxed the states that are stable or nearly so in a larger supercell, of 95 atoms whose images lie 14.3 Å apart, and corrected them likewise. That changed their energies by +0.32 eV at +2, +0.18 eV at +1 and +0.11 eV at 0. In that cell they and the perfect crystal were last relaxed with four k-points in place of one, which by itself changed their energies by up to 0.17 eV, except that a state with a trapped or a widely spread carrier kept one, and takes that change from a state without it. HSE06 wasn't run in that cell, and its energies at those charges are given the same changes. Any other charge takes the change of the nearest one that was repeated.", "The defect is neutral at every Fermi level, with no level found in the gap. No positive state was found to be stable in the gap (though the crossing (+1/0) lies only 0.01 eV inside the valence band). No negative state was found to be stable in the gap.", "Counting from the valence-band top, the study from r²SCAN+rVV10's energies, in HSE06's gap of 0.81 eV on r²SCAN's structure, has (+1/0) at 0.07 eV.", "At a charge of 0, it has 6 Se at 2.51 to 2.55 Å, where Bi had 6 Se at 2.84 to 3.07 Å, and lies 0.3 Å off the site.", "The defect's own relaxation in HSE06 gained 0.02 eV at +4, 0.02 eV at +3, 0.02 eV at +2, 0.02 eV at +1 and 0.02 eV at 0.", "Where Ir has a partly filled d or f shell, its levels are less sure, since its starting structures and spins come from semilocal functionals, and a hybrid too can misplace such a shell."], "on DD-RSH-CAM": ["Our DFT code then relaxed the perfect cell and six of the defect's structures in DD-RSH-CAM, on the same lattice but without dispersion forces. The perfect cell's atoms moved by up to 0.01 Å, which gained 0.01 eV, and the defect's structures were given the same moves beforehand. The valence-band top and the gap of 0.75 eV are DD-RSH-CAM's by our DFT code for the crystal's own cell, whose atoms were relaxed likewise, but on a k-mesh and with its symmetry kept. That widened the gap by 0.02 eV. DD-RSH-CAM's share of exact exchange falls from 100% at short range to 6% at long range, which is the inverse of the crystal's electronic permittivity, and is half way between at 0.4 Å.", "At each structure's end our DFT code searched for a lower electronic state, with the net spin free. The atoms were held in that search, so it can miss a state that is lower only once they have moved. For the states that count it found none more than 0.03 eV lower.", "With r²SCAN+rVV10, VASP also relaxed the states that are stable or nearly so in a larger supercell, of 95 atoms whose images lie 14.3 Å apart, and corrected them likewise. That changed their energies by +0.32 eV at +2, +0.18 eV at +1 and +0.11 eV at 0. In that cell they and the perfect crystal were last relaxed with four k-points in place of one, which by itself changed their energies by up to 0.17 eV, except that a state with a trapped or a widely spread carrier kept one, and takes that change from a state without it. DD-RSH-CAM wasn't run in that cell, and its energies at those charges are given the same changes. Any other charge takes the change of the nearest one that was repeated.", "The defect is neutral at every Fermi level, with no level found in the gap. No positive state was found to be stable in the gap (though the crossing (+1/0) lies only 0.10 eV inside the valence band). No negative state was found to be stable in the gap.", "Counting from the valence-band top, the study from r²SCAN+rVV10's energies, in HSE06's gap of 0.8 eV, has (+1/0) at 0.07 eV. That puts (+1/0) 0.74 eV below HSE06's conduction-band bottom.", "At a charge of 0, it has 6 Se at 2.51 to 2.56 Å, where Bi had 6 Se at 2.85 to 3.08 Å, and lies 0.3 Å off the site.", "The defect's own relaxation in DD-RSH-CAM gained 0.03 eV at +4, 0.03 eV at +3, 0.02 eV at +2, 0.02 eV at +1 and 0.02 eV at 0.", "Where Ir has a partly filled d or f shell, its levels are less sure, since its starting structures and spins come from semilocal functionals, and a hybrid too can misplace such a shell."]}, "run_times": ["HSE06 single point, with a search for lower states, in our DFT code (50 atoms): 274 s on 8 vCPUs (AMD EPYC).", "HSE06 relaxation, with a search for lower states, in our DFT code, 7 runs (50 atoms): 186 to 2,476 s each on 8 vCPUs (AMD EPYC, Intel Xeon).", "HSE06 band edges of the host in our DFT code, 2 runs (5 atoms): 9 s each on 16 vCPUs (Intel Xeon).", "HSE06 relaxation of the host's own cell in our DFT code (5 atoms): 45 s on 8 vCPUs (Intel Xeon).", "DD-RSH-CAM single point, with a search for lower states, in our DFT code (50 atoms): 323 s on 8 vCPUs (AMD EPYC).", "DD-RSH-CAM relaxation, with a search for lower states, in our DFT code, 7 runs (50 atoms): 369 to 3,488 s each on 8 vCPUs (AMD EPYC, Intel Xeon).", "DD-RSH-CAM band edges of the host in our DFT code, 2 runs (5 atoms): 9 to 12 s each on 16 vCPUs (Intel Xeon).", "DD-RSH-CAM relaxation of the host's own cell in our DFT code (5 atoms): 32 s on 8 vCPUs (AMD EPYC).", "HSE06 single point of a reference in our DFT code, 2 runs (1 to 2 atoms): 16 to 69 s each on 8 vCPUs (AMD EPYC, Intel Xeon).", "r²SCAN+rVV10 single point, with a search for lower states, in our DFT code, 3 runs (50 atoms): 100 to 270 s each on 8 vCPUs (AMD EPYC, Intel Xeon).", "r²SCAN+rVV10 single point of a reference in our DFT code, 2 runs (1 to 2 atoms): 6 to 10 s each on 8 vCPUs (AMD EPYC, Intel Xeon)."]}